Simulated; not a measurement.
{"formula": "Ba2Al2Sn5", "space_group": "P4/mmm", "property": "plasma frequency and Fermi velocity", "method": {"name": "r²SCAN", "program": "The DFT code and BoltzTraP2 26.3.1", "known_error": "In our tests on 28 metals, its plasma frequencies missed the measured ones by 13% in the median and were mostly too high, most of all in the magnets Fe and FeSn, at 1.7 and 2.6 times the measured."}, "notes": ["BoltzTraP2 interpolated the bands from 525 irreducible k-points. The sums over the Fermi surface are at 300 K, without spin–orbit coupling. The plasma frequency is Drude's, unscreened. All electrons are taken to have one mean free path λ, which isn't calculated. Correlations that make electrons heavier are left out.", "The remaining notes are on the crystal's structure and ground state.", "r²SCAN puts grey tin, the reference for Sn, about 0.1 eV per atom too far below white tin, the metal (against the real difference in Mehl et al., arXiv:2010.07168). So a metal's formation energy can be about 0.1 eV too high for each Sn atom, as our fit to measured intermetallics also finds, with a wide scatter. That changes its energy above the hull only where elemental Sn is a competing phase."], "values": {"plasma_frequency_eV": 5.0, "rms_fermi_velocity_1e5_m_per_s": 7.71, "resistivity_times_mean_free_path_1e-16_ohm_m2": 16.7, "lowest_plasma_frequency_eV": 3.58, "highest_plasma_frequency_eV": 5.57, "resistivity_times_mean_free_path_along_best_axis_1e-16_ohm_m2": 14.2, "resistivity_times_mean_free_path_along_worst_axis_1e-16_ohm_m2": 25.3}, "structure": {"cell": {"a": 4.93, "c": 10.709}, "sites": [["Ba", "1a", 0, 0, 0], ["Ba", "1b", 0, 0, 0.5], ["Al", "2h", 0.5, 0.5, 0.3771], ["Sn", "1c", 0.5, 0.5, 0], ["Sn", "4i", 0, 0.5, 0.2383]], "relaxed_in": "r²SCAN", "starting_structure": "a calculated one from the Alexandria database"}, "ground_state": {"method": "r²SCAN", "program": "dft", "energy_above_hull_meV_per_atom": 133, "magnetic_order": "none"}, "notes_on_the_results": {"notes": ["The plasma frequency is 5.57 eV in the ab plane and 3.58 along c, with a root mean square of 5.00. On their own k-mesh, these sums have 0.46 states per eV and atom at the Fermi level.", "The resistivity times λ is 14.2 × 10⁻¹⁶ Ω m² in the ab plane and 25.3 along c, with a harmonic mean of 16.7."]}, "run_times": {"this_property": ["r²SCAN single point with band energies (9 atoms, 192 k-points, bands at 40 k-points): 20 s on 4 vCPUs (Intel Xeon).", "r²SCAN single point with band energies, 6 runs (9 atoms, 192 k-points): from 9 s (bands at 90 k-points) to 31 s (bands at 320 k-points) on 16 vCPUs, summing to 1.8 min.", "BoltzTraP2, band interpolation and Boltzmann transport, 4 runs (9 atoms, 7 bands): from 7 s (90 irreducible k-points) to 10 s (40 irreducible k-points) on 4 vCPUs (AMD EPYC), summing to 33 s.", "Together these used 32 vCPU-minutes."]}}